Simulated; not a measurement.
{"series": "interstitial O in a stack of amorphous Al₂O₃ on amorphous InGaZn₄O₇, by its depth at interface 1, amorphous InGaZn₄O₇ under amorphous Al₂O₃", "what_changes": "its depth, and with it the local bonds and strain, and the potential of any built-in field, which in a glass is an accident of this small cell", "about": "These values are gathered from the members' own records, and the series may have further members that aren't given here. A pair of members is compared in the methods that have both. The methods disagree on it if two put it in opposite orders, each by more than any stated margin, and it's otherwise too close to tell if one is within that margin. Signs are counted likewise. A percentage is null where the mean size is within the margin. Agreement between methods doesn't show that they're right.", "quantities": [{"quantity": "the formation energy of charge +1, in eV, with atoms exchanged with their elements and the Fermi level at the valence edge of amorphous InGaZn₄O₇", "methods_and_checks": ["Plane-wave PAW DFT, with waves that fade out about a cutoff of 510 eV and end at 561, the one k-point (¼, ¼, ¼) and 0.01 eV of Gaussian smearing. The meta-GGA r²SCAN and the screened hybrid HSE06 each relaxed all the atoms, at a fixed lattice. Each cell is a periodic stack of 200 to 350 atoms or so, and a charge's images are corrected for in a model of layered dielectrics. Each charge has the lowest form that a search found near that site with the charge kept at the defect. Where a level lies outside the stack's gap, one of its charges is only metastable, and may lie several eV over a form that gives its carrier to the bands. A layer's band edges are calculated apart, in the same functional on a k-mesh, and lined up by the potential at its inner atoms. They are the bulk material's, and lack a thin layer's confinement, though a monolayer's are those of the lone sheet. A crystal's have r²SCAN's shift from spin–orbit coupling, which nothing else has, and a glass's lie in the tails of its bands. Against 10 measured levels of dangling bonds at Si and SiC under SiO₂, HSE06 was 0.58 eV off on average (28% of the gap). That failed our check, as it did no better between like cases than predicting no change. On Si its +1/0 levels were on average 0.31 eV too low (28%), and its 0/−1 levels 0.13 eV too high (12%). Against 46 measured levels of main-group defects in bulk crystals, placed in the middle of such stacks' channels, HSE06 gave a value for 43, and was 0.13 eV off on average (7% of the gap). That missed our marks, but beat predicting no change between like cases. Against 24 measured levels of transition metals placed likewise, HSE06 was 0.18 eV off on average (13% of the gap). That passed our check. Against 9 measured levels in insulators, which are less surely assigned, HSE06 gave a value for 7, and was 0.54 eV off on average (8% of the insulator's calculated gap), mostly too low. That missed our marks, but beat predicting no change between like cases. Against 36 measured valence offsets at insulators, HSE06 was 0.73 eV off on average (36% of their size), mostly too low. That missed our marks, but beat predicting no change between like cases. HSE06's isotropic hyperfine couplings were a median of 22% from 9 measured ones. That missed our marks, but beat predicting no change between like cases."], "members": [{"member": "7.0 Å into the amorphous InGaZn₄O₇ from interface 2, amorphous InGaZn₄O₇ over amorphous Al₂O₃ (started beside O90)", "HSE06": -0.15, "HISS": -0.65, "r²SCAN": 0.51}, {"member": "5.7 Å into the amorphous InGaZn₄O₇ from interface 1, amorphous InGaZn₄O₇ under amorphous Al₂O₃ (started beside O248)", "note": "In HSE06 these atoms have left their sites in the clean stack, by up to 1.9 Å: in charge −2, O88. The energies and levels of such a charge include that rearrangement. In HSE06's charge −2 the stack has rebonded well beyond the defect, and an atom over 5 Å away has moved by over 1 Å. Its energy and levels include that rearrangement. In HSE06's charge +1, 0 and −2 the added atom has displaced one of the stack's own, which leaves O81 or O77 as the interstitial. A cell of twice the area moves HSE06's energy of charge −2 by +0.33 eV, so the values aren't converged to better than that.", "HISS": -0.75, "r²SCAN": 0.62}, {"member": "3.4 Å into the amorphous InGaZn₄O₇ from interface 1, amorphous InGaZn₄O₇ under amorphous Al₂O₃ (started beside O215)", "note": "In charge +1 the atoms ended in different forms in HSE06 and r²SCAN, so part of their difference is one of structure. In HSE06's charge +1 and 0 the added atom has displaced one of the stack's own, which leaves O118 or O104 as the interstitial. A cell of twice the area moves HSE06's energy of charge +1 by +0.22 eV, 0 by +0.30 eV and −2 by +0.23 eV, so the values aren't converged to better than that.", "HISS": -0.29}, {"member": "1.5 Å into the amorphous InGaZn₄O₇ from interface 1, amorphous InGaZn₄O₇ under amorphous Al₂O₃ (started beside O123)", "note": "In charge 0 and −2 the atoms ended in different forms in HSE06 and r²SCAN, so part of their difference is one of structure. In HSE06's charge −2 the stack has rebonded well beyond the defect, and an atom over 5 Å away has moved by over 1 Å. Its energy and levels include that rearrangement. In HSE06's charge −1 and −2 the added atom has pushed one of the stack's own over 2 Å away. The place given is the added atom's, and the trap may lie several Å from it. In HSE06's charge 0, −1 and −2 the atoms that have moved or rebonded reach nearly or right across the cell, so that form may need its own periodic images. "}, {"member": "1.5 Å into the amorphous InGaZn₄O₇ from interface 1, amorphous InGaZn₄O₇ under amorphous Al₂O₃ (started beside O255)", "note": "In charge 0 and −2 the atoms ended in different forms in HSE06 and r²SCAN, so part of their difference is one of structure. In HSE06's charge −2 the stack has rebonded well beyond the defect, and an atom over 5 Å away has moved by over 1 Å. Its energy and levels include that rearrangement. In HSE06's charge −1 and −2 the added atom has pushed one of the stack's own over 2 Å away. The place given is the added atom's, and the trap may lie several Å from it. A cell of twice the area moves HSE06's energy of charge +2 by +0.40 eV, so the values aren't converged to better than that. In HSE06's charge 0, −1 and −2 the atoms that have moved or rebonded reach nearly or right across the cell, so that form may need its own periodic images. "}, {"member": "1.9 Å into the amorphous Al₂O₃ from interface 1, amorphous InGaZn₄O₇ under amorphous Al₂O₃ (started beside O101)", "note": "In HSE06 these atoms have left their sites in the clean stack, by up to 2.2 Å: in charge +2, O228. The energies and levels of such a charge include that rearrangement. In charge 0 the atoms ended in different forms in HSE06 and r²SCAN, so part of their difference is one of structure. In HSE06's charge 0 the added atom has displaced one of the stack's own, which leaves O216 as the interstitial. In HSE06's charge +2 and +1 the added atom has pushed one of the stack's own over 2 Å away. The place given is the added atom's, and the trap may lie several Å from it. A cell of twice the area moves HSE06's energy of charge +2 by +0.58 eV, so the values aren't converged to better than that.", "HSE06": 0.1, "HISS": -0.45, "r²SCAN": 0.79}]}, {"quantity": "the level +2/+1, in eV over the valence edge of amorphous InGaZn₄O₇", "methods_and_checks": ["Plane-wave PAW DFT, with waves that fade out about a cutoff of 510 eV and end at 561, the one k-point (¼, ¼, ¼) and 0.01 eV of Gaussian smearing. The meta-GGA r²SCAN and the screened hybrid HSE06 each relaxed all the atoms, at a fixed lattice. Each cell is a periodic stack of 200 to 350 atoms or so, and a charge's images are corrected for in a model of layered dielectrics. Each charge has the lowest form that a search found near that site with the charge kept at the defect. Where a level lies outside the stack's gap, one of its charges is only metastable, and may lie several eV over a form that gives its carrier to the bands. A layer's band edges are calculated apart, in the same functional on a k-mesh, and lined up by the potential at its inner atoms. They are the bulk material's, and lack a thin layer's confinement, though a monolayer's are those of the lone sheet. A crystal's have r²SCAN's shift from spin–orbit coupling, which nothing else has, and a glass's lie in the tails of its bands. Against 10 measured levels of dangling bonds at Si and SiC under SiO₂, HSE06 was 0.58 eV off on average (28% of the gap). That failed our check, as it did no better between like cases than predicting no change. On Si its +1/0 levels were on average 0.31 eV too low (28%), and its 0/−1 levels 0.13 eV too high (12%). Against 46 measured levels of main-group defects in bulk crystals, placed in the middle of such stacks' channels, HSE06 gave a value for 43, and was 0.13 eV off on average (7% of the gap). That missed our marks, but beat predicting no change between like cases. Against 24 measured levels of transition metals placed likewise, HSE06 was 0.18 eV off on average (13% of the gap). That passed our check. Against 9 measured levels in insulators, which are less surely assigned, HSE06 gave a value for 7, and was 0.54 eV off on average (8% of the insulator's calculated gap), mostly too low. That missed our marks, but beat predicting no change between like cases. Against 36 measured valence offsets at insulators, HSE06 was 0.73 eV off on average (36% of their size), mostly too low. That missed our marks, but beat predicting no change between like cases. HSE06's isotropic hyperfine couplings were a median of 22% from 9 measured ones. That missed our marks, but beat predicting no change between like cases."], "members": [{"member": "in charge +2, 7.0 Å into the amorphous InGaZn₄O₇ from interface 1, amorphous InGaZn₄O₇ under amorphous Al₂O₃; in charge +1, 7.0 Å into the amorphous InGaZn₄O₇ from interface 2, amorphous InGaZn₄O₇ over amorphous Al₂O₃ (started beside O90)", "note": "In HSE06 these two charges are never the lowest together.", "HSE06": 0.91, "HISS": 1.3, "TASK": -0.31, "r²SCAN": -0.16}, {"member": "in charge +2, 0.7 Å into the amorphous Al₂O₃ from interface 1, amorphous InGaZn₄O₇ under amorphous Al₂O₃; in charge +1, 1.5 Å into the amorphous InGaZn₄O₇ from interface 1, amorphous InGaZn₄O₇ under amorphous Al₂O₃ (started beside O123)", "note": "In HSE06 these two charges are never the lowest together. In charge 0 and −2 the atoms ended in different forms in HSE06 and r²SCAN, so part of their difference is one of structure. In HSE06's charge −2 the stack has rebonded well beyond the defect, and an atom over 5 Å away has moved by over 1 Å. Its energy and levels include that rearrangement. In HSE06's charge −1 and −2 the added atom has pushed one of the stack's own over 2 Å away. The place given is the added atom's, and the trap may lie several Å from it. In HSE06's charge 0, −1 and −2 the atoms that have moved or rebonded reach nearly or right across the cell, so that form may need its own periodic images. "}, {"member": "in charge +2, 1.2 Å into the amorphous Al₂O₃ from interface 1, amorphous InGaZn₄O₇ under amorphous Al₂O₃; in charge +1, 1.5 Å into the amorphous InGaZn₄O₇ from interface 1, amorphous InGaZn₄O₇ under amorphous Al₂O₃ (started beside O255)", "note": "In HSE06 these two charges are never the lowest together. In charge 0 and −2 the atoms ended in different forms in HSE06 and r²SCAN, so part of their difference is one of structure. In HSE06's charge −2 the stack has rebonded well beyond the defect, and an atom over 5 Å away has moved by over 1 Å. Its energy and levels include that rearrangement. In HSE06's charge −1 and −2 the added atom has pushed one of the stack's own over 2 Å away. The place given is the added atom's, and the trap may lie several Å from it. A cell of twice the area moves HSE06's energy of charge +2 by +0.40 eV, so the values aren't converged to better than that. In HSE06's charge 0, −1 and −2 the atoms that have moved or rebonded reach nearly or right across the cell, so that form may need its own periodic images. "}, {"member": "in charge +2, 2.2 Å into the amorphous Al₂O₃ from interface 1, amorphous InGaZn₄O₇ under amorphous Al₂O₃; in charge +1, 1.9 Å into the amorphous Al₂O₃ from interface 1, amorphous InGaZn₄O₇ under amorphous Al₂O₃ (started beside O101)", "note": "In HSE06 these atoms have left their sites in the clean stack, by up to 2.2 Å: in charge +2, O228. The energies and levels of such a charge include that rearrangement. In charge 0 the atoms ended in different forms in HSE06 and r²SCAN, so part of their difference is one of structure. In HSE06's charge 0 the added atom has displaced one of the stack's own, which leaves O216 as the interstitial. In HSE06's charge +2 and +1 the added atom has pushed one of the stack's own over 2 Å away. The place given is the added atom's, and the trap may lie several Å from it. A cell of twice the area moves HSE06's energy of charge +2 by +0.58 eV, so the values aren't converged to better than that.", "HSE06": 0.43, "HISS": 0.85, "TASK": -0.73}]}, {"quantity": "the formation energy of charge +2, in eV, with atoms exchanged with their elements and the Fermi level at the valence edge of amorphous InGaZn₄O₇", "methods_and_checks": ["Plane-wave PAW DFT, with waves that fade out about a cutoff of 510 eV and end at 561, the one k-point (¼, ¼, ¼) and 0.01 eV of Gaussian smearing. The meta-GGA r²SCAN and the screened hybrid HSE06 each relaxed all the atoms, at a fixed lattice. Each cell is a periodic stack of 200 to 350 atoms or so, and a charge's images are corrected for in a model of layered dielectrics. Each charge has the lowest form that a search found near that site with the charge kept at the defect. Where a level lies outside the stack's gap, one of its charges is only metastable, and may lie several eV over a form that gives its carrier to the bands. A layer's band edges are calculated apart, in the same functional on a k-mesh, and lined up by the potential at its inner atoms. They are the bulk material's, and lack a thin layer's confinement, though a monolayer's are those of the lone sheet. A crystal's have r²SCAN's shift from spin–orbit coupling, which nothing else has, and a glass's lie in the tails of its bands. Against 10 measured levels of dangling bonds at Si and SiC under SiO₂, HSE06 was 0.58 eV off on average (28% of the gap). That failed our check, as it did no better between like cases than predicting no change. On Si its +1/0 levels were on average 0.31 eV too low (28%), and its 0/−1 levels 0.13 eV too high (12%). Against 46 measured levels of main-group defects in bulk crystals, placed in the middle of such stacks' channels, HSE06 gave a value for 43, and was 0.13 eV off on average (7% of the gap). That missed our marks, but beat predicting no change between like cases. Against 24 measured levels of transition metals placed likewise, HSE06 was 0.18 eV off on average (13% of the gap). That passed our check. Against 9 measured levels in insulators, which are less surely assigned, HSE06 gave a value for 7, and was 0.54 eV off on average (8% of the insulator's calculated gap), mostly too low. That missed our marks, but beat predicting no change between like cases. Against 36 measured valence offsets at insulators, HSE06 was 0.73 eV off on average (36% of their size), mostly too low. That missed our marks, but beat predicting no change between like cases. HSE06's isotropic hyperfine couplings were a median of 22% from 9 measured ones. That missed our marks, but beat predicting no change between like cases."], "members": [{"member": "7.0 Å into the amorphous InGaZn₄O₇ from interface 1, amorphous InGaZn₄O₇ under amorphous Al₂O₃ (started beside O90)", "HISS": -1.95}, {"member": "0.7 Å into the amorphous Al₂O₃ from interface 1, amorphous InGaZn₄O₇ under amorphous Al₂O₃ (started beside O123)", "note": "In charge 0 and −2 the atoms ended in different forms in HSE06 and r²SCAN, so part of their difference is one of structure. In HSE06's charge −2 the stack has rebonded well beyond the defect, and an atom over 5 Å away has moved by over 1 Å. Its energy and levels include that rearrangement. In HSE06's charge −1 and −2 the added atom has pushed one of the stack's own over 2 Å away. The place given is the added atom's, and the trap may lie several Å from it. In HSE06's charge 0, −1 and −2 the atoms that have moved or rebonded reach nearly or right across the cell, so that form may need its own periodic images. ", "HSE06": -0.04, "HISS": -1.0}, {"member": "1.2 Å into the amorphous Al₂O₃ from interface 1, amorphous InGaZn₄O₇ under amorphous Al₂O₃ (started beside O255)", "note": "In charge 0 and −2 the atoms ended in different forms in HSE06 and r²SCAN, so part of their difference is one of structure. In HSE06's charge −2 the stack has rebonded well beyond the defect, and an atom over 5 Å away has moved by over 1 Å. Its energy and levels include that rearrangement. In HSE06's charge −1 and −2 the added atom has pushed one of the stack's own over 2 Å away. The place given is the added atom's, and the trap may lie several Å from it. A cell of twice the area moves HSE06's energy of charge +2 by +0.40 eV, so the values aren't converged to better than that. In HSE06's charge 0, −1 and −2 the atoms that have moved or rebonded reach nearly or right across the cell, so that form may need its own periodic images. ", "HSE06": -0.86, "HISS": -1.86, "r²SCAN": 0.89}, {"member": "2.2 Å into the amorphous Al₂O₃ from interface 1, amorphous InGaZn₄O₇ under amorphous Al₂O₃ (started beside O101)", "note": "In HSE06 these atoms have left their sites in the clean stack, by up to 2.2 Å: in charge +2, O228. The energies and levels of such a charge include that rearrangement. In charge 0 the atoms ended in different forms in HSE06 and r²SCAN, so part of their difference is one of structure. In HSE06's charge 0 the added atom has displaced one of the stack's own, which leaves O216 as the interstitial. In HSE06's charge +2 and +1 the added atom has pushed one of the stack's own over 2 Å away. The place given is the added atom's, and the trap may lie several Å from it. A cell of twice the area moves HSE06's energy of charge +2 by +0.58 eV, so the values aren't converged to better than that.", "HISS": -1.3}]}, {"quantity": "the formation energy of charge −1, in eV, with atoms exchanged with their elements and the Fermi level at the valence edge of amorphous InGaZn₄O₇", "methods_and_checks": ["Plane-wave PAW DFT, with waves that fade out about a cutoff of 510 eV and end at 561, the one k-point (¼, ¼, ¼) and 0.01 eV of Gaussian smearing. The meta-GGA r²SCAN and the screened hybrid HSE06 each relaxed all the atoms, at a fixed lattice. Each cell is a periodic stack of 200 to 350 atoms or so, and a charge's images are corrected for in a model of layered dielectrics. Each charge has the lowest form that a search found near that site with the charge kept at the defect. Where a level lies outside the stack's gap, one of its charges is only metastable, and may lie several eV over a form that gives its carrier to the bands. A layer's band edges are calculated apart, in the same functional on a k-mesh, and lined up by the potential at its inner atoms. They are the bulk material's, and lack a thin layer's confinement, though a monolayer's are those of the lone sheet. A crystal's have r²SCAN's shift from spin–orbit coupling, which nothing else has, and a glass's lie in the tails of its bands. Against 10 measured levels of dangling bonds at Si and SiC under SiO₂, HSE06 was 0.58 eV off on average (28% of the gap). That failed our check, as it did no better between like cases than predicting no change. On Si its +1/0 levels were on average 0.31 eV too low (28%), and its 0/−1 levels 0.13 eV too high (12%). Against 46 measured levels of main-group defects in bulk crystals, placed in the middle of such stacks' channels, HSE06 gave a value for 43, and was 0.13 eV off on average (7% of the gap). That missed our marks, but beat predicting no change between like cases. Against 24 measured levels of transition metals placed likewise, HSE06 was 0.18 eV off on average (13% of the gap). That passed our check. Against 9 measured levels in insulators, which are less surely assigned, HSE06 gave a value for 7, and was 0.54 eV off on average (8% of the insulator's calculated gap), mostly too low. That missed our marks, but beat predicting no change between like cases. Against 36 measured valence offsets at insulators, HSE06 was 0.73 eV off on average (36% of their size), mostly too low. That missed our marks, but beat predicting no change between like cases. HSE06's isotropic hyperfine couplings were a median of 22% from 9 measured ones. That missed our marks, but beat predicting no change between like cases."], "members": [{"member": "6.9 Å into the amorphous InGaZn₄O₇ from interface 1, amorphous InGaZn₄O₇ under amorphous Al₂O₃ (started beside O90)", "HSE06": 2.78, "HISS": 3.11, "r²SCAN": 1.39}, {"member": "1.4 Å into the amorphous InGaZn₄O₇ from interface 1, amorphous InGaZn₄O₇ under amorphous Al₂O₃ (started beside O94)", "note": "In HSE06's charge −2 the stack has rebonded well beyond the defect, and an atom over 5 Å away has moved by over 1 Å. Its energy and levels include that rearrangement. In HSE06's charge 0 the added atom has displaced one of the stack's own, which leaves O96 as the interstitial. A cell of twice the area moves HSE06's energy of charge −2 by +0.29 eV, so the values aren't converged to better than that.", "HSE06": 3.4, "HISS": 3.88, "r²SCAN": 2.03}, {"member": "0.2 Å into the amorphous Al₂O₃ from interface 1, amorphous InGaZn₄O₇ under amorphous Al₂O₃ (started beside O123)", "note": "In charge 0 and −2 the atoms ended in different forms in HSE06 and r²SCAN, so part of their difference is one of structure. In HSE06's charge −2 the stack has rebonded well beyond the defect, and an atom over 5 Å away has moved by over 1 Å. Its energy and levels include that rearrangement. In HSE06's charge −1 and −2 the added atom has pushed one of the stack's own over 2 Å away. The place given is the added atom's, and the trap may lie several Å from it. In HSE06's charge 0, −1 and −2 the atoms that have moved or rebonded reach nearly or right across the cell, so that form may need its own periodic images. ", "HSE06": 2.77, "HISS": 3.24, "r²SCAN": 1.3}, {"member": "0.2 Å into the amorphous Al₂O₃ from interface 1, amorphous InGaZn₄O₇ under amorphous Al₂O₃ (started beside O255)", "note": "In charge 0 and −2 the atoms ended in different forms in HSE06 and r²SCAN, so part of their difference is one of structure. In HSE06's charge −2 the stack has rebonded well beyond the defect, and an atom over 5 Å away has moved by over 1 Å. Its energy and levels include that rearrangement. In HSE06's charge −1 and −2 the added atom has pushed one of the stack's own over 2 Å away. The place given is the added atom's, and the trap may lie several Å from it. A cell of twice the area moves HSE06's energy of charge +2 by +0.40 eV, so the values aren't converged to better than that. In HSE06's charge 0, −1 and −2 the atoms that have moved or rebonded reach nearly or right across the cell, so that form may need its own periodic images. ", "HSE06": 2.77, "HISS": 3.24, "r²SCAN": 1.3}, {"member": "0.8 Å into the amorphous Al₂O₃ from interface 1, amorphous InGaZn₄O₇ under amorphous Al₂O₃ (started beside O215)", "note": "In charge +1 the atoms ended in different forms in HSE06 and r²SCAN, so part of their difference is one of structure. In HSE06's charge +1 and 0 the added atom has displaced one of the stack's own, which leaves O118 or O104 as the interstitial. A cell of twice the area moves HSE06's energy of charge +1 by +0.22 eV, 0 by +0.30 eV and −2 by +0.23 eV, so the values aren't converged to better than that.", "HSE06": 2.77, "HISS": 3.25, "r²SCAN": 1.3}, {"member": "3.8 Å into the amorphous Al₂O₃ from interface 1, amorphous InGaZn₄O₇ under amorphous Al₂O₃ (started beside O101)", "note": "In HSE06 these atoms have left their sites in the clean stack, by up to 2.2 Å: in charge +2, O228. The energies and levels of such a charge include that rearrangement. In charge 0 the atoms ended in different forms in HSE06 and r²SCAN, so part of their difference is one of structure. In HSE06's charge 0 the added atom has displaced one of the stack's own, which leaves O216 as the interstitial. In HSE06's charge +2 and +1 the added atom has pushed one of the stack's own over 2 Å away. The place given is the added atom's, and the trap may lie several Å from it. A cell of twice the area moves HSE06's energy of charge +2 by +0.58 eV, so the values aren't converged to better than that.", "HSE06": 3.17, "HISS": 3.8}, {"member": "5.2 Å into the amorphous Al₂O₃ from interface 1, amorphous InGaZn₄O₇ under amorphous Al₂O₃ (started beside O250)", "note": "In HSE06's charge 0 and −1 the added atom has pushed one of the stack's own over 2 Å away. The place given is the added atom's, and the trap may lie several Å from it. A cell of twice the area moves HSE06's energy of charge −2 by -0.15 eV, so the values aren't converged to better than that.", "HSE06": 3.18, "HISS": 3.74, "r²SCAN": 1.88}], "agreement": {"margin": 0.05, "all methods": {"on_each_member's_sign": {"agree": 7, "disagree": 0}, "on_each_pair's_order": {"agree": 14, "disagree": 3, "too_close_to_tell": 4}}, "HISS against HSE06": {"on_each_member's_sign": {"agree": 7, "disagree": 0}, "on_each_pair's_order": {"agree": 14, "disagree": 0, "too_close_to_tell": 7}, "mean_difference": 0.489, "mean_absolute_difference_as_percent_of_the_mean_size": 16.4, "mean_absolute_difference_in_changes_between_members_as_percent_of_their_mean_size": 35.0}, "r²SCAN against HSE06": {"on_each_member's_sign": {"agree": 6, "disagree": 0}, "on_each_pair's_order": {"agree": 9, "disagree": 0, "too_close_to_tell": 6}, "mean_difference": -1.41, "mean_absolute_difference_as_percent_of_the_mean_size": 47.9, "mean_absolute_difference_in_changes_between_members_as_percent_of_their_mean_size": 28.0}}}, {"quantity": "the level +1/0, in eV over the valence edge of amorphous InGaZn₄O₇", "methods_and_checks": ["Plane-wave PAW DFT, with waves that fade out about a cutoff of 510 eV and end at 561, the one k-point (¼, ¼, ¼) and 0.01 eV of Gaussian smearing. The meta-GGA r²SCAN and the screened hybrid HSE06 each relaxed all the atoms, at a fixed lattice. Each cell is a periodic stack of 200 to 350 atoms or so, and a charge's images are corrected for in a model of layered dielectrics. Each charge has the lowest form that a search found near that site with the charge kept at the defect. Where a level lies outside the stack's gap, one of its charges is only metastable, and may lie several eV over a form that gives its carrier to the bands. A layer's band edges are calculated apart, in the same functional on a k-mesh, and lined up by the potential at its inner atoms. They are the bulk material's, and lack a thin layer's confinement, though a monolayer's are those of the lone sheet. A crystal's have r²SCAN's shift from spin–orbit coupling, which nothing else has, and a glass's lie in the tails of its bands. Against 10 measured levels of dangling bonds at Si and SiC under SiO₂, HSE06 was 0.58 eV off on average (28% of the gap). That failed our check, as it did no better between like cases than predicting no change. On Si its +1/0 levels were on average 0.31 eV too low (28%), and its 0/−1 levels 0.13 eV too high (12%). Against 46 measured levels of main-group defects in bulk crystals, placed in the middle of such stacks' channels, HSE06 gave a value for 43, and was 0.13 eV off on average (7% of the gap). That missed our marks, but beat predicting no change between like cases. Against 24 measured levels of transition metals placed likewise, HSE06 was 0.18 eV off on average (13% of the gap). That passed our check. Against 9 measured levels in insulators, which are less surely assigned, HSE06 gave a value for 7, and was 0.54 eV off on average (8% of the insulator's calculated gap), mostly too low. That missed our marks, but beat predicting no change between like cases. Against 36 measured valence offsets at insulators, HSE06 was 0.73 eV off on average (36% of their size), mostly too low. That missed our marks, but beat predicting no change between like cases. HSE06's isotropic hyperfine couplings were a median of 22% from 9 measured ones. That missed our marks, but beat predicting no change between like cases."], "members": [{"member": "in charge +1, 7.0 Å into the amorphous InGaZn₄O₇ from interface 2, amorphous InGaZn₄O₇ over amorphous Al₂O₃; in charge 0, 6.7 Å into the amorphous InGaZn₄O₇ from interface 1, amorphous InGaZn₄O₇ under amorphous Al₂O₃ (started beside O90)", "note": "In HSE06 these two charges are never the lowest together.", "HSE06": 0.84, "HISS": 1.19, "r²SCAN": 0.08}, {"member": "in charge +1, 5.7 Å into the amorphous InGaZn₄O₇ from interface 1, amorphous InGaZn₄O₇ under amorphous Al₂O₃; in charge 0, 5.7 Å into the amorphous InGaZn₄O₇ from interface 1, amorphous InGaZn₄O₇ under amorphous Al₂O₃ (started beside O248)", "note": "In HSE06 these atoms have left their sites in the clean stack, by up to 1.9 Å: in charge −2, O88. The energies and levels of such a charge include that rearrangement. In HSE06's charge −2 the stack has rebonded well beyond the defect, and an atom over 5 Å away has moved by over 1 Å. Its energy and levels include that rearrangement. In HSE06's charge +1, 0 and −2 the added atom has displaced one of the stack's own, which leaves O81 or O77 as the interstitial. A cell of twice the area moves HSE06's energy of charge −2 by +0.33 eV, so the values aren't converged to better than that.", "HSE06": 1.12, "HISS": 1.57, "TASK": 0.12, "r²SCAN": 0.16}, {"member": "in charge +1, 3.4 Å into the amorphous InGaZn₄O₇ from interface 1, amorphous InGaZn₄O₇ under amorphous Al₂O₃; in charge 0, 0.3 Å into the amorphous InGaZn₄O₇ from interface 1, amorphous InGaZn₄O₇ under amorphous Al₂O₃ (started beside O215)", "note": "In charge +1 the atoms ended in different forms in HSE06 and r²SCAN, so part of their difference is one of structure. In HSE06's charge +1 and 0 the added atom has displaced one of the stack's own, which leaves O118 or O104 as the interstitial. A cell of twice the area moves HSE06's energy of charge +1 by +0.22 eV, 0 by +0.30 eV and −2 by +0.23 eV, so the values aren't converged to better than that.", "HSE06": 0.99, "HISS": 1.41, "r²SCAN": 0.14}, {"member": "in charge +1, 1.5 Å into the amorphous InGaZn₄O₇ from interface 1, amorphous InGaZn₄O₇ under amorphous Al₂O₃; in charge 0, 0.1 Å into the amorphous Al₂O₃ from interface 1, amorphous InGaZn₄O₇ under amorphous Al₂O₃ (started beside O123)", "note": "In HSE06 these two charges are never the lowest together. In charge 0 and −2 the atoms ended in different forms in HSE06 and r²SCAN, so part of their difference is one of structure. In HSE06's charge −2 the stack has rebonded well beyond the defect, and an atom over 5 Å away has moved by over 1 Å. Its energy and levels include that rearrangement. In HSE06's charge −1 and −2 the added atom has pushed one of the stack's own over 2 Å away. The place given is the added atom's, and the trap may lie several Å from it. In HSE06's charge 0, −1 and −2 the atoms that have moved or rebonded reach nearly or right across the cell, so that form may need its own periodic images. ", "r²SCAN": -0.09}, {"member": "in charge +1, 1.5 Å into the amorphous InGaZn₄O₇ from interface 1, amorphous InGaZn₄O₇ under amorphous Al₂O₃; in charge 0, 0.1 Å into the amorphous Al₂O₃ from interface 1, amorphous InGaZn₄O₇ under amorphous Al₂O₃ (started beside O255)", "note": "In HSE06 these two charges are never the lowest together. In charge 0 and −2 the atoms ended in different forms in HSE06 and r²SCAN, so part of their difference is one of structure. In HSE06's charge −2 the stack has rebonded well beyond the defect, and an atom over 5 Å away has moved by over 1 Å. Its energy and levels include that rearrangement. In HSE06's charge −1 and −2 the added atom has pushed one of the stack's own over 2 Å away. The place given is the added atom's, and the trap may lie several Å from it. A cell of twice the area moves HSE06's energy of charge +2 by +0.40 eV, so the values aren't converged to better than that. In HSE06's charge 0, −1 and −2 the atoms that have moved or rebonded reach nearly or right across the cell, so that form may need its own periodic images. ", "r²SCAN": -0.09}, {"member": "in charge +1, 1.9 Å into the amorphous Al₂O₃ from interface 1, amorphous InGaZn₄O₇ under amorphous Al₂O₃; in charge 0, 4.4 Å into the amorphous Al₂O₃ from interface 1, amorphous InGaZn₄O₇ under amorphous Al₂O₃ (started beside O101)", "note": "In HSE06 these atoms have left their sites in the clean stack, by up to 2.2 Å: in charge +2, O228. The energies and levels of such a charge include that rearrangement. In charge 0 the atoms ended in different forms in HSE06 and r²SCAN, so part of their difference is one of structure. In HSE06's charge 0 the added atom has displaced one of the stack's own, which leaves O216 as the interstitial. In HSE06's charge +2 and +1 the added atom has pushed one of the stack's own over 2 Å away. The place given is the added atom's, and the trap may lie several Å from it. A cell of twice the area moves HSE06's energy of charge +2 by +0.58 eV, so the values aren't converged to better than that.", "HSE06": 0.77, "TASK": -0.15, "r²SCAN": -0.04}]}, {"quantity": "the level +2/0, in eV over the valence edge of amorphous InGaZn₄O₇", "methods_and_checks": ["Plane-wave PAW DFT, with waves that fade out about a cutoff of 510 eV and end at 561, the one k-point (¼, ¼, ¼) and 0.01 eV of Gaussian smearing. The meta-GGA r²SCAN and the screened hybrid HSE06 each relaxed all the atoms, at a fixed lattice. Each cell is a periodic stack of 200 to 350 atoms or so, and a charge's images are corrected for in a model of layered dielectrics. Each charge has the lowest form that a search found near that site with the charge kept at the defect. Where a level lies outside the stack's gap, one of its charges is only metastable, and may lie several eV over a form that gives its carrier to the bands. A layer's band edges are calculated apart, in the same functional on a k-mesh, and lined up by the potential at its inner atoms. They are the bulk material's, and lack a thin layer's confinement, though a monolayer's are those of the lone sheet. A crystal's have r²SCAN's shift from spin–orbit coupling, which nothing else has, and a glass's lie in the tails of its bands. Against 10 measured levels of dangling bonds at Si and SiC under SiO₂, HSE06 was 0.58 eV off on average (28% of the gap). That failed our check, as it did no better between like cases than predicting no change. On Si its +1/0 levels were on average 0.31 eV too low (28%), and its 0/−1 levels 0.13 eV too high (12%). Against 46 measured levels of main-group defects in bulk crystals, placed in the middle of such stacks' channels, HSE06 gave a value for 43, and was 0.13 eV off on average (7% of the gap). That missed our marks, but beat predicting no change between like cases. Against 24 measured levels of transition metals placed likewise, HSE06 was 0.18 eV off on average (13% of the gap). That passed our check. Against 9 measured levels in insulators, which are less surely assigned, HSE06 gave a value for 7, and was 0.54 eV off on average (8% of the insulator's calculated gap), mostly too low. That missed our marks, but beat predicting no change between like cases. Against 36 measured valence offsets at insulators, HSE06 was 0.73 eV off on average (36% of their size), mostly too low. That missed our marks, but beat predicting no change between like cases. HSE06's isotropic hyperfine couplings were a median of 22% from 9 measured ones. That missed our marks, but beat predicting no change between like cases."], "members": [{"member": "in charge +2, 7.0 Å into the amorphous InGaZn₄O₇ from interface 1, amorphous InGaZn₄O₇ under amorphous Al₂O₃; in charge 0, 6.7 Å into the amorphous InGaZn₄O₇ from interface 1, amorphous InGaZn₄O₇ under amorphous Al₂O₃ (started beside O90)", "HSE06": 0.88, "HISS": 1.25, "TASK": -0.1, "r²SCAN": -0.04}, {"member": "in charge +2, 0.7 Å into the amorphous Al₂O₃ from interface 1, amorphous InGaZn₄O₇ under amorphous Al₂O₃; in charge 0, 0.1 Å into the amorphous Al₂O₃ from interface 1, amorphous InGaZn₄O₇ under amorphous Al₂O₃ (started beside O123)", "note": "In charge 0 and −2 the atoms ended in different forms in HSE06 and r²SCAN, so part of their difference is one of structure. In HSE06's charge −2 the stack has rebonded well beyond the defect, and an atom over 5 Å away has moved by over 1 Å. Its energy and levels include that rearrangement. In HSE06's charge −1 and −2 the added atom has pushed one of the stack's own over 2 Å away. The place given is the added atom's, and the trap may lie several Å from it. In HSE06's charge 0, −1 and −2 the atoms that have moved or rebonded reach nearly or right across the cell, so that form may need its own periodic images. "}, {"member": "in charge +2, 1.2 Å into the amorphous Al₂O₃ from interface 1, amorphous InGaZn₄O₇ under amorphous Al₂O₃; in charge 0, 0.1 Å into the amorphous Al₂O₃ from interface 1, amorphous InGaZn₄O₇ under amorphous Al₂O₃ (started beside O255)", "note": "In charge 0 and −2 the atoms ended in different forms in HSE06 and r²SCAN, so part of their difference is one of structure. In HSE06's charge −2 the stack has rebonded well beyond the defect, and an atom over 5 Å away has moved by over 1 Å. Its energy and levels include that rearrangement. In HSE06's charge −1 and −2 the added atom has pushed one of the stack's own over 2 Å away. The place given is the added atom's, and the trap may lie several Å from it. A cell of twice the area moves HSE06's energy of charge +2 by +0.40 eV, so the values aren't converged to better than that. In HSE06's charge 0, −1 and −2 the atoms that have moved or rebonded reach nearly or right across the cell, so that form may need its own periodic images. ", "HSE06": 1.08, "HISS": 1.49, "TASK": 0.1}]}, {"quantity": "the level 0/−1, in eV over the valence edge of amorphous InGaZn₄O₇", "methods_and_checks": ["Plane-wave PAW DFT, with waves that fade out about a cutoff of 510 eV and end at 561, the one k-point (¼, ¼, ¼) and 0.01 eV of Gaussian smearing. The meta-GGA r²SCAN and the screened hybrid HSE06 each relaxed all the atoms, at a fixed lattice. Each cell is a periodic stack of 200 to 350 atoms or so, and a charge's images are corrected for in a model of layered dielectrics. Each charge has the lowest form that a search found near that site with the charge kept at the defect. Where a level lies outside the stack's gap, one of its charges is only metastable, and may lie several eV over a form that gives its carrier to the bands. A layer's band edges are calculated apart, in the same functional on a k-mesh, and lined up by the potential at its inner atoms. They are the bulk material's, and lack a thin layer's confinement, though a monolayer's are those of the lone sheet. A crystal's have r²SCAN's shift from spin–orbit coupling, which nothing else has, and a glass's lie in the tails of its bands. Against 10 measured levels of dangling bonds at Si and SiC under SiO₂, HSE06 was 0.58 eV off on average (28% of the gap). That failed our check, as it did no better between like cases than predicting no change. On Si its +1/0 levels were on average 0.31 eV too low (28%), and its 0/−1 levels 0.13 eV too high (12%). Against 46 measured levels of main-group defects in bulk crystals, placed in the middle of such stacks' channels, HSE06 gave a value for 43, and was 0.13 eV off on average (7% of the gap). That missed our marks, but beat predicting no change between like cases. Against 24 measured levels of transition metals placed likewise, HSE06 was 0.18 eV off on average (13% of the gap). That passed our check. Against 9 measured levels in insulators, which are less surely assigned, HSE06 gave a value for 7, and was 0.54 eV off on average (8% of the insulator's calculated gap), mostly too low. That missed our marks, but beat predicting no change between like cases. Against 36 measured valence offsets at insulators, HSE06 was 0.73 eV off on average (36% of their size), mostly too low. That missed our marks, but beat predicting no change between like cases. HSE06's isotropic hyperfine couplings were a median of 22% from 9 measured ones. That missed our marks, but beat predicting no change between like cases."], "members": [{"member": "in charge 0, 6.7 Å into the amorphous InGaZn₄O₇ from interface 1, amorphous InGaZn₄O₇ under amorphous Al₂O₃; in charge −1, 6.9 Å into the amorphous InGaZn₄O₇ from interface 1, amorphous InGaZn₄O₇ under amorphous Al₂O₃ (started beside O90)", "note": "In HSE06 these two charges are never the lowest together.", "HSE06": 2.09, "HISS": 2.57, "TASK": 0.55, "r²SCAN": 0.8}, {"member": "in charge 0, 4.3 Å into the amorphous InGaZn₄O₇ from interface 1, amorphous InGaZn₄O₇ under amorphous Al₂O₃; in charge −1, 1.4 Å into the amorphous InGaZn₄O₇ from interface 1, amorphous InGaZn₄O₇ under amorphous Al₂O₃ (started beside O94)", "note": "In HSE06 these two charges are never the lowest together. In HSE06's charge −2 the stack has rebonded well beyond the defect, and an atom over 5 Å away has moved by over 1 Å. Its energy and levels include that rearrangement. In HSE06's charge 0 the added atom has displaced one of the stack's own, which leaves O96 as the interstitial. A cell of twice the area moves HSE06's energy of charge −2 by +0.29 eV, so the values aren't converged to better than that.", "HSE06": 2.39, "HISS": 2.93, "TASK": 1.29, "r²SCAN": 1.22}, {"member": "in charge 0, 0.1 Å into the amorphous Al₂O₃ from interface 1, amorphous InGaZn₄O₇ under amorphous Al₂O₃; in charge −1, 0.2 Å into the amorphous Al₂O₃ from interface 1, amorphous InGaZn₄O₇ under amorphous Al₂O₃ (started beside O123)", "note": "In HSE06 these two charges are never the lowest together. In charge 0 and −2 the atoms ended in different forms in HSE06 and r²SCAN, so part of their difference is one of structure. In HSE06's charge −2 the stack has rebonded well beyond the defect, and an atom over 5 Å away has moved by over 1 Å. Its energy and levels include that rearrangement. In HSE06's charge −1 and −2 the added atom has pushed one of the stack's own over 2 Å away. The place given is the added atom's, and the trap may lie several Å from it. In HSE06's charge 0, −1 and −2 the atoms that have moved or rebonded reach nearly or right across the cell, so that form may need its own periodic images. ", "HSE06": 1.46, "HISS": 2.13, "TASK": -0.14, "r²SCAN": 0.03}, {"member": "in charge 0, 0.1 Å into the amorphous Al₂O₃ from interface 1, amorphous InGaZn₄O₇ under amorphous Al₂O₃; in charge −1, 0.2 Å into the amorphous Al₂O₃ from interface 1, amorphous InGaZn₄O₇ under amorphous Al₂O₃ (started beside O255)", "note": "In HSE06 these two charges are never the lowest together. In charge 0 and −2 the atoms ended in different forms in HSE06 and r²SCAN, so part of their difference is one of structure. In HSE06's charge −2 the stack has rebonded well beyond the defect, and an atom over 5 Å away has moved by over 1 Å. Its energy and levels include that rearrangement. In HSE06's charge −1 and −2 the added atom has pushed one of the stack's own over 2 Å away. The place given is the added atom's, and the trap may lie several Å from it. A cell of twice the area moves HSE06's energy of charge +2 by +0.40 eV, so the values aren't converged to better than that. In HSE06's charge 0, −1 and −2 the atoms that have moved or rebonded reach nearly or right across the cell, so that form may need its own periodic images. ", "HSE06": 1.46, "HISS": 2.13, "TASK": -0.15, "r²SCAN": 0.03}, {"member": "in charge 0, 0.3 Å into the amorphous InGaZn₄O₇ from interface 1, amorphous InGaZn₄O₇ under amorphous Al₂O₃; in charge −1, 0.8 Å into the amorphous Al₂O₃ from interface 1, amorphous InGaZn₄O₇ under amorphous Al₂O₃ (started beside O215)", "note": "In HSE06 these two charges are never the lowest together. In charge +1 the atoms ended in different forms in HSE06 and r²SCAN, so part of their difference is one of structure. In HSE06's charge +1 and 0 the added atom has displaced one of the stack's own, which leaves O118 or O104 as the interstitial. A cell of twice the area moves HSE06's energy of charge +1 by +0.22 eV, 0 by +0.30 eV and −2 by +0.23 eV, so the values aren't converged to better than that.", "HSE06": 1.47, "HISS": 2.13, "TASK": -0.14, "r²SCAN": 0.1}, {"member": "in charge 0, 4.4 Å into the amorphous Al₂O₃ from interface 1, amorphous InGaZn₄O₇ under amorphous Al₂O₃; in charge −1, 3.8 Å into the amorphous Al₂O₃ from interface 1, amorphous InGaZn₄O₇ under amorphous Al₂O₃ (started beside O101)", "note": "In HSE06 these two charges are never the lowest together. In HSE06 these atoms have left their sites in the clean stack, by up to 2.2 Å: in charge +2, O228. The energies and levels of such a charge include that rearrangement. In charge 0 the atoms ended in different forms in HSE06 and r²SCAN, so part of their difference is one of structure. In HSE06's charge 0 the added atom has displaced one of the stack's own, which leaves O216 as the interstitial. In HSE06's charge +2 and +1 the added atom has pushed one of the stack's own over 2 Å away. The place given is the added atom's, and the trap may lie several Å from it. A cell of twice the area moves HSE06's energy of charge +2 by +0.58 eV, so the values aren't converged to better than that.", "HSE06": 2.31, "HISS": 2.97, "TASK": 0.81}, {"member": "in charge 0, 5.1 Å into the amorphous Al₂O₃ from interface 1, amorphous InGaZn₄O₇ under amorphous Al₂O₃; in charge −1, 5.2 Å into the amorphous Al₂O₃ from interface 1, amorphous InGaZn₄O₇ under amorphous Al₂O₃ (started beside O250)", "note": "In HSE06's charge 0 and −1 the added atom has pushed one of the stack's own over 2 Å away. The place given is the added atom's, and the trap may lie several Å from it. A cell of twice the area moves HSE06's energy of charge −2 by -0.15 eV, so the values aren't converged to better than that.", "HSE06": 1.89, "HISS": 2.5, "TASK": 0.61, "r²SCAN": 0.73}], "agreement": {"margin": 0.05, "HISS against HSE06": {"on_each_member's_sign": {"agree": 7, "disagree": 0}, "on_each_pair's_order": {"agree": 17, "disagree": 0, "too_close_to_tell": 4}, "mean_difference": 0.613, "mean_absolute_difference_as_percent_of_the_mean_size": 32.8, "mean_absolute_difference_in_changes_between_members_as_percent_of_their_mean_size": 17.2}, "TASK against HSE06": {"on_each_member's_sign": {"agree": 4, "disagree": 3}, "on_each_pair's_order": {"agree": 17, "disagree": 1, "too_close_to_tell": 3}, "mean_difference": -1.46, "mean_absolute_difference_as_percent_of_the_mean_size": 78.3, "mean_absolute_difference_in_changes_between_members_as_percent_of_their_mean_size": 44.8}, "r²SCAN against HSE06": {"on_each_member's_sign": {"agree": 4, "disagree": 0, "too_close_to_tell": 2}, "on_each_pair's_order": {"agree": 12, "disagree": 0, "too_close_to_tell": 3}, "mean_difference": -1.31, "mean_absolute_difference_as_percent_of_the_mean_size": 73.0, "mean_absolute_difference_in_changes_between_members_as_percent_of_their_mean_size": 31.8}}}, {"quantity": "the formation energy of charge 0, in eV, with atoms exchanged with their elements", "methods_and_checks": ["Plane-wave PAW DFT, with waves that fade out about a cutoff of 510 eV and end at 561, the one k-point (¼, ¼, ¼) and 0.01 eV of Gaussian smearing. The meta-GGA r²SCAN and the screened hybrid HSE06 each relaxed all the atoms, at a fixed lattice. Each cell is a periodic stack of 200 to 350 atoms or so, and a charge's images are corrected for in a model of layered dielectrics. Each charge has the lowest form that a search found near that site with the charge kept at the defect. Where a level lies outside the stack's gap, one of its charges is only metastable, and may lie several eV over a form that gives its carrier to the bands. A layer's band edges are calculated apart, in the same functional on a k-mesh, and lined up by the potential at its inner atoms. They are the bulk material's, and lack a thin layer's confinement, though a monolayer's are those of the lone sheet. A crystal's have r²SCAN's shift from spin–orbit coupling, which nothing else has, and a glass's lie in the tails of its bands. Against 10 measured levels of dangling bonds at Si and SiC under SiO₂, HSE06 was 0.58 eV off on average (28% of the gap). That failed our check, as it did no better between like cases than predicting no change. On Si its +1/0 levels were on average 0.31 eV too low (28%), and its 0/−1 levels 0.13 eV too high (12%). Against 46 measured levels of main-group defects in bulk crystals, placed in the middle of such stacks' channels, HSE06 gave a value for 43, and was 0.13 eV off on average (7% of the gap). That missed our marks, but beat predicting no change between like cases. Against 24 measured levels of transition metals placed likewise, HSE06 was 0.18 eV off on average (13% of the gap). That passed our check. Against 9 measured levels in insulators, which are less surely assigned, HSE06 gave a value for 7, and was 0.54 eV off on average (8% of the insulator's calculated gap), mostly too low. That missed our marks, but beat predicting no change between like cases. Against 36 measured valence offsets at insulators, HSE06 was 0.73 eV off on average (36% of their size), mostly too low. That missed our marks, but beat predicting no change between like cases. HSE06's isotropic hyperfine couplings were a median of 22% from 9 measured ones. That missed our marks, but beat predicting no change between like cases."], "members": [{"member": "6.7 Å into the amorphous InGaZn₄O₇ from interface 1, amorphous InGaZn₄O₇ under amorphous Al₂O₃ (started beside O90)", "HSE06": 0.69, "HISS": 0.54, "r²SCAN": 0.59}, {"member": "5.7 Å into the amorphous InGaZn₄O₇ from interface 1, amorphous InGaZn₄O₇ under amorphous Al₂O₃ (started beside O248)", "note": "In HSE06 these atoms have left their sites in the clean stack, by up to 1.9 Å: in charge −2, O88. The energies and levels of such a charge include that rearrangement. In HSE06's charge −2 the stack has rebonded well beyond the defect, and an atom over 5 Å away has moved by over 1 Å. Its energy and levels include that rearrangement. In HSE06's charge +1, 0 and −2 the added atom has displaced one of the stack's own, which leaves O81 or O77 as the interstitial. A cell of twice the area moves HSE06's energy of charge −2 by +0.33 eV, so the values aren't converged to better than that.", "HSE06": 0.94, "HISS": 0.82, "r²SCAN": 0.78}, {"member": "4.3 Å into the amorphous InGaZn₄O₇ from interface 1, amorphous InGaZn₄O₇ under amorphous Al₂O₃ (started beside O94)", "note": "In HSE06's charge −2 the stack has rebonded well beyond the defect, and an atom over 5 Å away has moved by over 1 Å. Its energy and levels include that rearrangement. In HSE06's charge 0 the added atom has displaced one of the stack's own, which leaves O96 as the interstitial. A cell of twice the area moves HSE06's energy of charge −2 by +0.29 eV, so the values aren't converged to better than that.", "HSE06": 1.01, "HISS": 0.95, "r²SCAN": 0.81}, {"member": "0.3 Å into the amorphous InGaZn₄O₇ from interface 1, amorphous InGaZn₄O₇ under amorphous Al₂O₃ (started beside O215)", "note": "In charge +1 the atoms ended in different forms in HSE06 and r²SCAN, so part of their difference is one of structure. In HSE06's charge +1 and 0 the added atom has displaced one of the stack's own, which leaves O118 or O104 as the interstitial. A cell of twice the area moves HSE06's energy of charge +1 by +0.22 eV, 0 by +0.30 eV and −2 by +0.23 eV, so the values aren't converged to better than that.", "HSE06": 1.3, "HISS": 1.12}, {"member": "0.1 Å into the amorphous Al₂O₃ from interface 1, amorphous InGaZn₄O₇ under amorphous Al₂O₃ (started beside O123)", "note": "In charge 0 and −2 the atoms ended in different forms in HSE06 and r²SCAN, so part of their difference is one of structure. In HSE06's charge −2 the stack has rebonded well beyond the defect, and an atom over 5 Å away has moved by over 1 Å. Its energy and levels include that rearrangement. In HSE06's charge −1 and −2 the added atom has pushed one of the stack's own over 2 Å away. The place given is the added atom's, and the trap may lie several Å from it. In HSE06's charge 0, −1 and −2 the atoms that have moved or rebonded reach nearly or right across the cell, so that form may need its own periodic images. ", "HSE06": 1.3, "HISS": 1.11}, {"member": "0.1 Å into the amorphous Al₂O₃ from interface 1, amorphous InGaZn₄O₇ under amorphous Al₂O₃ (started beside O255)", "note": "In charge 0 and −2 the atoms ended in different forms in HSE06 and r²SCAN, so part of their difference is one of structure. In HSE06's charge −2 the stack has rebonded well beyond the defect, and an atom over 5 Å away has moved by over 1 Å. Its energy and levels include that rearrangement. In HSE06's charge −1 and −2 the added atom has pushed one of the stack's own over 2 Å away. The place given is the added atom's, and the trap may lie several Å from it. A cell of twice the area moves HSE06's energy of charge +2 by +0.40 eV, so the values aren't converged to better than that. In HSE06's charge 0, −1 and −2 the atoms that have moved or rebonded reach nearly or right across the cell, so that form may need its own periodic images. ", "HSE06": 1.3, "HISS": 1.11}, {"member": "4.4 Å into the amorphous Al₂O₃ from interface 1, amorphous InGaZn₄O₇ under amorphous Al₂O₃ (started beside O101)", "note": "In HSE06 these atoms have left their sites in the clean stack, by up to 2.2 Å: in charge +2, O228. The energies and levels of such a charge include that rearrangement. In charge 0 the atoms ended in different forms in HSE06 and r²SCAN, so part of their difference is one of structure. In HSE06's charge 0 the added atom has displaced one of the stack's own, which leaves O216 as the interstitial. In HSE06's charge +2 and +1 the added atom has pushed one of the stack's own over 2 Å away. The place given is the added atom's, and the trap may lie several Å from it. A cell of twice the area moves HSE06's energy of charge +2 by +0.58 eV, so the values aren't converged to better than that.", "HSE06": 0.87, "HISS": 0.82, "r²SCAN": 0.75}, {"member": "5.1 Å into the amorphous Al₂O₃ from interface 1, amorphous InGaZn₄O₇ under amorphous Al₂O₃ (started beside O250)", "note": "In HSE06's charge 0 and −1 the added atom has pushed one of the stack's own over 2 Å away. The place given is the added atom's, and the trap may lie several Å from it. A cell of twice the area moves HSE06's energy of charge −2 by -0.15 eV, so the values aren't converged to better than that.", "HSE06": 1.29, "HISS": 1.25, "r²SCAN": 1.16}]}, {"quantity": "the level −1/−2, in eV over the valence edge of amorphous InGaZn₄O₇", "methods_and_checks": ["Plane-wave PAW DFT, with waves that fade out about a cutoff of 510 eV and end at 561, the one k-point (¼, ¼, ¼) and 0.01 eV of Gaussian smearing. The meta-GGA r²SCAN and the screened hybrid HSE06 each relaxed all the atoms, at a fixed lattice. Each cell is a periodic stack of 200 to 350 atoms or so, and a charge's images are corrected for in a model of layered dielectrics. Each charge has the lowest form that a search found near that site with the charge kept at the defect. Where a level lies outside the stack's gap, one of its charges is only metastable, and may lie several eV over a form that gives its carrier to the bands. A layer's band edges are calculated apart, in the same functional on a k-mesh, and lined up by the potential at its inner atoms. They are the bulk material's, and lack a thin layer's confinement, though a monolayer's are those of the lone sheet. A crystal's have r²SCAN's shift from spin–orbit coupling, which nothing else has, and a glass's lie in the tails of its bands. Against 10 measured levels of dangling bonds at Si and SiC under SiO₂, HSE06 was 0.58 eV off on average (28% of the gap). That failed our check, as it did no better between like cases than predicting no change. On Si its +1/0 levels were on average 0.31 eV too low (28%), and its 0/−1 levels 0.13 eV too high (12%). Against 46 measured levels of main-group defects in bulk crystals, placed in the middle of such stacks' channels, HSE06 gave a value for 43, and was 0.13 eV off on average (7% of the gap). That missed our marks, but beat predicting no change between like cases. Against 24 measured levels of transition metals placed likewise, HSE06 was 0.18 eV off on average (13% of the gap). That passed our check. Against 9 measured levels in insulators, which are less surely assigned, HSE06 gave a value for 7, and was 0.54 eV off on average (8% of the insulator's calculated gap), mostly too low. That missed our marks, but beat predicting no change between like cases. Against 36 measured valence offsets at insulators, HSE06 was 0.73 eV off on average (36% of their size), mostly too low. That missed our marks, but beat predicting no change between like cases. HSE06's isotropic hyperfine couplings were a median of 22% from 9 measured ones. That missed our marks, but beat predicting no change between like cases."], "members": [{"member": "in charge −1, 6.9 Å into the amorphous InGaZn₄O₇ from interface 1, amorphous InGaZn₄O₇ under amorphous Al₂O₃; in charge −2, 6.1 Å into the amorphous InGaZn₄O₇ from interface 1, amorphous InGaZn₄O₇ under amorphous Al₂O₃ (started beside O90)", "note": "In HSE06 these two charges are never the lowest together.", "HSE06": 0.99, "TASK": 0.39, "r²SCAN": 0.31}, {"member": "in charge −1, 1.4 Å into the amorphous InGaZn₄O₇ from interface 1, amorphous InGaZn₄O₇ under amorphous Al₂O₃; in charge −2, 1.4 Å into the amorphous InGaZn₄O₇ from interface 1, amorphous InGaZn₄O₇ under amorphous Al₂O₃ (started beside O94)", "note": "In HSE06 these two charges are never the lowest together. In HSE06's charge −2 the stack has rebonded well beyond the defect, and an atom over 5 Å away has moved by over 1 Å. Its energy and levels include that rearrangement. In HSE06's charge 0 the added atom has displaced one of the stack's own, which leaves O96 as the interstitial. A cell of twice the area moves HSE06's energy of charge −2 by +0.29 eV, so the values aren't converged to better than that.", "HSE06": 0.79, "HISS": 1.16, "TASK": 0.08}, {"member": "in charge −1, 0.2 Å into the amorphous Al₂O₃ from interface 1, amorphous InGaZn₄O₇ under amorphous Al₂O₃; in charge −2, 0.0 Å into the amorphous Al₂O₃ from interface 1, amorphous InGaZn₄O₇ under amorphous Al₂O₃ (started beside O123)", "note": "In HSE06 these two charges are never the lowest together. In charge 0 and −2 the atoms ended in different forms in HSE06 and r²SCAN, so part of their difference is one of structure. In HSE06's charge −2 the stack has rebonded well beyond the defect, and an atom over 5 Å away has moved by over 1 Å. Its energy and levels include that rearrangement. In HSE06's charge −1 and −2 the added atom has pushed one of the stack's own over 2 Å away. The place given is the added atom's, and the trap may lie several Å from it. In HSE06's charge 0, −1 and −2 the atoms that have moved or rebonded reach nearly or right across the cell, so that form may need its own periodic images. ", "HSE06": 1.18, "HISS": 1.46, "r²SCAN": 0.68}, {"member": "in charge −1, 0.2 Å into the amorphous Al₂O₃ from interface 1, amorphous InGaZn₄O₇ under amorphous Al₂O₃; in charge −2, 0.0 Å into the amorphous Al₂O₃ from interface 1, amorphous InGaZn₄O₇ under amorphous Al₂O₃ (started beside O255)", "note": "In HSE06 these two charges are never the lowest together. In charge 0 and −2 the atoms ended in different forms in HSE06 and r²SCAN, so part of their difference is one of structure. In HSE06's charge −2 the stack has rebonded well beyond the defect, and an atom over 5 Å away has moved by over 1 Å. Its energy and levels include that rearrangement. In HSE06's charge −1 and −2 the added atom has pushed one of the stack's own over 2 Å away. The place given is the added atom's, and the trap may lie several Å from it. A cell of twice the area moves HSE06's energy of charge +2 by +0.40 eV, so the values aren't converged to better than that. In HSE06's charge 0, −1 and −2 the atoms that have moved or rebonded reach nearly or right across the cell, so that form may need its own periodic images. ", "HSE06": 1.18, "HISS": 1.46, "TASK": 0.54, "r²SCAN": 0.69}, {"member": "in charge −1, 0.8 Å into the amorphous Al₂O₃ from interface 1, amorphous InGaZn₄O₇ under amorphous Al₂O₃; in charge −2, 1.1 Å into the amorphous Al₂O₃ from interface 1, amorphous InGaZn₄O₇ under amorphous Al₂O₃ (started beside O215)", "note": "In HSE06 these two charges are never the lowest together. In charge +1 the atoms ended in different forms in HSE06 and r²SCAN, so part of their difference is one of structure. In HSE06's charge +1 and 0 the added atom has displaced one of the stack's own, which leaves O118 or O104 as the interstitial. A cell of twice the area moves HSE06's energy of charge +1 by +0.22 eV, 0 by +0.30 eV and −2 by +0.23 eV, so the values aren't converged to better than that.", "HISS": 1.43, "TASK": 0.48, "r²SCAN": 0.65}, {"member": "in charge −1, 3.8 Å into the amorphous Al₂O₃ from interface 1, amorphous InGaZn₄O₇ under amorphous Al₂O₃; in charge −2, 3.8 Å into the amorphous Al₂O₃ from interface 1, amorphous InGaZn₄O₇ under amorphous Al₂O₃ (started beside O101)", "note": "In HSE06 these two charges are never the lowest together. In HSE06 these atoms have left their sites in the clean stack, by up to 2.2 Å: in charge +2, O228. The energies and levels of such a charge include that rearrangement. In charge 0 the atoms ended in different forms in HSE06 and r²SCAN, so part of their difference is one of structure. In HSE06's charge 0 the added atom has displaced one of the stack's own, which leaves O216 as the interstitial. In HSE06's charge +2 and +1 the added atom has pushed one of the stack's own over 2 Å away. The place given is the added atom's, and the trap may lie several Å from it. A cell of twice the area moves HSE06's energy of charge +2 by +0.58 eV, so the values aren't converged to better than that.", "HSE06": 0.82, "HISS": 1.08, "TASK": 0.09}, {"member": "in charge −1, 5.2 Å into the amorphous Al₂O₃ from interface 1, amorphous InGaZn₄O₇ under amorphous Al₂O₃; in charge −2, 5.2 Å into the amorphous Al₂O₃ from interface 1, amorphous InGaZn₄O₇ under amorphous Al₂O₃ (started beside O250)", "note": "In HSE06's charge 0 and −1 the added atom has pushed one of the stack's own over 2 Å away. The place given is the added atom's, and the trap may lie several Å from it. A cell of twice the area moves HSE06's energy of charge −2 by -0.15 eV, so the values aren't converged to better than that.", "HSE06": 1.95, "HISS": 2.36, "r²SCAN": 1.26}]}, {"quantity": "the level 0/−2, in eV over the valence edge of amorphous InGaZn₄O₇", "methods_and_checks": ["Plane-wave PAW DFT, with waves that fade out about a cutoff of 510 eV and end at 561, the one k-point (¼, ¼, ¼) and 0.01 eV of Gaussian smearing. The meta-GGA r²SCAN and the screened hybrid HSE06 each relaxed all the atoms, at a fixed lattice. Each cell is a periodic stack of 200 to 350 atoms or so, and a charge's images are corrected for in a model of layered dielectrics. Each charge has the lowest form that a search found near that site with the charge kept at the defect. Where a level lies outside the stack's gap, one of its charges is only metastable, and may lie several eV over a form that gives its carrier to the bands. A layer's band edges are calculated apart, in the same functional on a k-mesh, and lined up by the potential at its inner atoms. They are the bulk material's, and lack a thin layer's confinement, though a monolayer's are those of the lone sheet. A crystal's have r²SCAN's shift from spin–orbit coupling, which nothing else has, and a glass's lie in the tails of its bands. Against 10 measured levels of dangling bonds at Si and SiC under SiO₂, HSE06 was 0.58 eV off on average (28% of the gap). That failed our check, as it did no better between like cases than predicting no change. On Si its +1/0 levels were on average 0.31 eV too low (28%), and its 0/−1 levels 0.13 eV too high (12%). Against 46 measured levels of main-group defects in bulk crystals, placed in the middle of such stacks' channels, HSE06 gave a value for 43, and was 0.13 eV off on average (7% of the gap). That missed our marks, but beat predicting no change between like cases. Against 24 measured levels of transition metals placed likewise, HSE06 was 0.18 eV off on average (13% of the gap). That passed our check. Against 9 measured levels in insulators, which are less surely assigned, HSE06 gave a value for 7, and was 0.54 eV off on average (8% of the insulator's calculated gap), mostly too low. That missed our marks, but beat predicting no change between like cases. Against 36 measured valence offsets at insulators, HSE06 was 0.73 eV off on average (36% of their size), mostly too low. That missed our marks, but beat predicting no change between like cases. HSE06's isotropic hyperfine couplings were a median of 22% from 9 measured ones. That missed our marks, but beat predicting no change between like cases."], "members": [{"member": "in charge 0, 6.7 Å into the amorphous InGaZn₄O₇ from interface 1, amorphous InGaZn₄O₇ under amorphous Al₂O₃; in charge −2, 6.1 Å into the amorphous InGaZn₄O₇ from interface 1, amorphous InGaZn₄O₇ under amorphous Al₂O₃ (started beside O90)", "HISS": 2.05, "r²SCAN": 0.55}, {"member": "in charge 0, 4.3 Å into the amorphous InGaZn₄O₇ from interface 1, amorphous InGaZn₄O₇ under amorphous Al₂O₃; in charge −2, 1.4 Å into the amorphous InGaZn₄O₇ from interface 1, amorphous InGaZn₄O₇ under amorphous Al₂O₃ (started beside O94)", "note": "In HSE06's charge −2 the stack has rebonded well beyond the defect, and an atom over 5 Å away has moved by over 1 Å. Its energy and levels include that rearrangement. In HSE06's charge 0 the added atom has displaced one of the stack's own, which leaves O96 as the interstitial. A cell of twice the area moves HSE06's energy of charge −2 by +0.29 eV, so the values aren't converged to better than that.", "HSE06": 1.59, "HISS": 2.05, "TASK": 0.68}, {"member": "in charge 0, 5.7 Å into the amorphous InGaZn₄O₇ from interface 1, amorphous InGaZn₄O₇ under amorphous Al₂O₃; in charge −2, 0.9 Å into the amorphous Al₂O₃ from interface 1, amorphous InGaZn₄O₇ under amorphous Al₂O₃ (started beside O248)", "note": "In HSE06 these atoms have left their sites in the clean stack, by up to 1.9 Å: in charge −2, O88. The energies and levels of such a charge include that rearrangement. In HSE06's charge −2 the stack has rebonded well beyond the defect, and an atom over 5 Å away has moved by over 1 Å. Its energy and levels include that rearrangement. In HSE06's charge +1, 0 and −2 the added atom has displaced one of the stack's own, which leaves O81 or O77 as the interstitial. A cell of twice the area moves HSE06's energy of charge −2 by +0.33 eV, so the values aren't converged to better than that.", "HSE06": 1.66, "HISS": 2.11, "TASK": 0.62, "r²SCAN": 0.73}, {"member": "in charge 0, 0.1 Å into the amorphous Al₂O₃ from interface 1, amorphous InGaZn₄O₇ under amorphous Al₂O₃; in charge −2, 0.0 Å into the amorphous Al₂O₃ from interface 1, amorphous InGaZn₄O₇ under amorphous Al₂O₃ (started beside O123)", "note": "In charge 0 and −2 the atoms ended in different forms in HSE06 and r²SCAN, so part of their difference is one of structure. In HSE06's charge −2 the stack has rebonded well beyond the defect, and an atom over 5 Å away has moved by over 1 Å. Its energy and levels include that rearrangement. In HSE06's charge −1 and −2 the added atom has pushed one of the stack's own over 2 Å away. The place given is the added atom's, and the trap may lie several Å from it. In HSE06's charge 0, −1 and −2 the atoms that have moved or rebonded reach nearly or right across the cell, so that form may need its own periodic images. ", "HSE06": 1.32, "HISS": 1.79, "TASK": 0.2, "r²SCAN": 0.36}, {"member": "in charge 0, 0.1 Å into the amorphous Al₂O₃ from interface 1, amorphous InGaZn₄O₇ under amorphous Al₂O₃; in charge −2, 0.0 Å into the amorphous Al₂O₃ from interface 1, amorphous InGaZn₄O₇ under amorphous Al₂O₃ (started beside O255)", "note": "In charge 0 and −2 the atoms ended in different forms in HSE06 and r²SCAN, so part of their difference is one of structure. In HSE06's charge −2 the stack has rebonded well beyond the defect, and an atom over 5 Å away has moved by over 1 Å. Its energy and levels include that rearrangement. In HSE06's charge −1 and −2 the added atom has pushed one of the stack's own over 2 Å away. The place given is the added atom's, and the trap may lie several Å from it. A cell of twice the area moves HSE06's energy of charge +2 by +0.40 eV, so the values aren't converged to better than that. In HSE06's charge 0, −1 and −2 the atoms that have moved or rebonded reach nearly or right across the cell, so that form may need its own periodic images. ", "HSE06": 1.32, "HISS": 1.79, "TASK": 0.2, "r²SCAN": 0.36}, {"member": "in charge 0, 0.3 Å into the amorphous InGaZn₄O₇ from interface 1, amorphous InGaZn₄O₇ under amorphous Al₂O₃; in charge −2, 1.1 Å into the amorphous Al₂O₃ from interface 1, amorphous InGaZn₄O₇ under amorphous Al₂O₃ (started beside O215)", "note": "In charge +1 the atoms ended in different forms in HSE06 and r²SCAN, so part of their difference is one of structure. In HSE06's charge +1 and 0 the added atom has displaced one of the stack's own, which leaves O118 or O104 as the interstitial. A cell of twice the area moves HSE06's energy of charge +1 by +0.22 eV, 0 by +0.30 eV and −2 by +0.23 eV, so the values aren't converged to better than that.", "HSE06": 1.3, "HISS": 1.78, "TASK": 0.17, "r²SCAN": 0.38}, {"member": "in charge 0, 4.4 Å into the amorphous Al₂O₃ from interface 1, amorphous InGaZn₄O₇ under amorphous Al₂O₃; in charge −2, 3.8 Å into the amorphous Al₂O₃ from interface 1, amorphous InGaZn₄O₇ under amorphous Al₂O₃ (started beside O101)", "note": "In HSE06 these atoms have left their sites in the clean stack, by up to 2.2 Å: in charge +2, O228. The energies and levels of such a charge include that rearrangement. In charge 0 the atoms ended in different forms in HSE06 and r²SCAN, so part of their difference is one of structure. In HSE06's charge 0 the added atom has displaced one of the stack's own, which leaves O216 as the interstitial. In HSE06's charge +2 and +1 the added atom has pushed one of the stack's own over 2 Å away. The place given is the added atom's, and the trap may lie several Å from it. A cell of twice the area moves HSE06's energy of charge +2 by +0.58 eV, so the values aren't converged to better than that.", "HSE06": 1.56, "HISS": 2.03, "TASK": 0.45, "r²SCAN": 0.6}]}, {"quantity": "the formation energy of charge −2, in eV, with atoms exchanged with their elements and the Fermi level at the valence edge of amorphous InGaZn₄O₇", "methods_and_checks": ["Plane-wave PAW DFT, with waves that fade out about a cutoff of 510 eV and end at 561, the one k-point (¼, ¼, ¼) and 0.01 eV of Gaussian smearing. The meta-GGA r²SCAN and the screened hybrid HSE06 each relaxed all the atoms, at a fixed lattice. Each cell is a periodic stack of 200 to 350 atoms or so, and a charge's images are corrected for in a model of layered dielectrics. Each charge has the lowest form that a search found near that site with the charge kept at the defect. Where a level lies outside the stack's gap, one of its charges is only metastable, and may lie several eV over a form that gives its carrier to the bands. A layer's band edges are calculated apart, in the same functional on a k-mesh, and lined up by the potential at its inner atoms. They are the bulk material's, and lack a thin layer's confinement, though a monolayer's are those of the lone sheet. A crystal's have r²SCAN's shift from spin–orbit coupling, which nothing else has, and a glass's lie in the tails of its bands. Against 10 measured levels of dangling bonds at Si and SiC under SiO₂, HSE06 was 0.58 eV off on average (28% of the gap). That failed our check, as it did no better between like cases than predicting no change. On Si its +1/0 levels were on average 0.31 eV too low (28%), and its 0/−1 levels 0.13 eV too high (12%). Against 46 measured levels of main-group defects in bulk crystals, placed in the middle of such stacks' channels, HSE06 gave a value for 43, and was 0.13 eV off on average (7% of the gap). That missed our marks, but beat predicting no change between like cases. Against 24 measured levels of transition metals placed likewise, HSE06 was 0.18 eV off on average (13% of the gap). That passed our check. Against 9 measured levels in insulators, which are less surely assigned, HSE06 gave a value for 7, and was 0.54 eV off on average (8% of the insulator's calculated gap), mostly too low. That missed our marks, but beat predicting no change between like cases. Against 36 measured valence offsets at insulators, HSE06 was 0.73 eV off on average (36% of their size), mostly too low. That missed our marks, but beat predicting no change between like cases. HSE06's isotropic hyperfine couplings were a median of 22% from 9 measured ones. That missed our marks, but beat predicting no change between like cases."], "members": [{"member": "6.1 Å into the amorphous InGaZn₄O₇ from interface 1, amorphous InGaZn₄O₇ under amorphous Al₂O₃ (started beside O90)", "HSE06": 3.77, "HISS": 4.65, "r²SCAN": 1.7}, {"member": "1.4 Å into the amorphous InGaZn₄O₇ from interface 1, amorphous InGaZn₄O₇ under amorphous Al₂O₃ (started beside O94)", "note": "In HSE06's charge −2 the stack has rebonded well beyond the defect, and an atom over 5 Å away has moved by over 1 Å. Its energy and levels include that rearrangement. In HSE06's charge 0 the added atom has displaced one of the stack's own, which leaves O96 as the interstitial. A cell of twice the area moves HSE06's energy of charge −2 by +0.29 eV, so the values aren't converged to better than that.", "HSE06": 4.19, "HISS": 5.05, "r²SCAN": 2.16}, {"member": "0.0 Å into the amorphous Al₂O₃ from interface 1, amorphous InGaZn₄O₇ under amorphous Al₂O₃ (started beside O123)", "note": "In charge 0 and −2 the atoms ended in different forms in HSE06 and r²SCAN, so part of their difference is one of structure. In HSE06's charge −2 the stack has rebonded well beyond the defect, and an atom over 5 Å away has moved by over 1 Å. Its energy and levels include that rearrangement. In HSE06's charge −1 and −2 the added atom has pushed one of the stack's own over 2 Å away. The place given is the added atom's, and the trap may lie several Å from it. In HSE06's charge 0, −1 and −2 the atoms that have moved or rebonded reach nearly or right across the cell, so that form may need its own periodic images. ", "HSE06": 3.95, "HISS": 4.7, "r²SCAN": 1.98}, {"member": "0.0 Å into the amorphous Al₂O₃ from interface 1, amorphous InGaZn₄O₇ under amorphous Al₂O₃ (started beside O255)", "note": "In charge 0 and −2 the atoms ended in different forms in HSE06 and r²SCAN, so part of their difference is one of structure. In HSE06's charge −2 the stack has rebonded well beyond the defect, and an atom over 5 Å away has moved by over 1 Å. Its energy and levels include that rearrangement. In HSE06's charge −1 and −2 the added atom has pushed one of the stack's own over 2 Å away. The place given is the added atom's, and the trap may lie several Å from it. A cell of twice the area moves HSE06's energy of charge +2 by +0.40 eV, so the values aren't converged to better than that. In HSE06's charge 0, −1 and −2 the atoms that have moved or rebonded reach nearly or right across the cell, so that form may need its own periodic images. ", "HSE06": 3.95, "HISS": 4.7, "r²SCAN": 1.98}, {"member": "0.9 Å into the amorphous Al₂O₃ from interface 1, amorphous InGaZn₄O₇ under amorphous Al₂O₃ (started beside O248)", "note": "In HSE06 these atoms have left their sites in the clean stack, by up to 1.9 Å: in charge −2, O88. The energies and levels of such a charge include that rearrangement. In HSE06's charge −2 the stack has rebonded well beyond the defect, and an atom over 5 Å away has moved by over 1 Å. Its energy and levels include that rearrangement. In HSE06's charge +1, 0 and −2 the added atom has displaced one of the stack's own, which leaves O81 or O77 as the interstitial. A cell of twice the area moves HSE06's energy of charge −2 by +0.33 eV, so the values aren't converged to better than that.", "HSE06": 4.26, "HISS": 5.04, "r²SCAN": 2.24}, {"member": "1.1 Å into the amorphous Al₂O₃ from interface 1, amorphous InGaZn₄O₇ under amorphous Al₂O₃ (started beside O215)", "note": "In charge +1 the atoms ended in different forms in HSE06 and r²SCAN, so part of their difference is one of structure. In HSE06's charge +1 and 0 the added atom has displaced one of the stack's own, which leaves O118 or O104 as the interstitial. A cell of twice the area moves HSE06's energy of charge +1 by +0.22 eV, 0 by +0.30 eV and −2 by +0.23 eV, so the values aren't converged to better than that.", "HSE06": 3.9, "HISS": 4.67, "r²SCAN": 1.96}, {"member": "3.8 Å into the amorphous Al₂O₃ from interface 1, amorphous InGaZn₄O₇ under amorphous Al₂O₃ (started beside O101)", "note": "In HSE06 these atoms have left their sites in the clean stack, by up to 2.2 Å: in charge +2, O228. The energies and levels of such a charge include that rearrangement. In charge 0 the atoms ended in different forms in HSE06 and r²SCAN, so part of their difference is one of structure. In HSE06's charge 0 the added atom has displaced one of the stack's own, which leaves O216 as the interstitial. In HSE06's charge +2 and +1 the added atom has pushed one of the stack's own over 2 Å away. The place given is the added atom's, and the trap may lie several Å from it. A cell of twice the area moves HSE06's energy of charge +2 by +0.58 eV, so the values aren't converged to better than that.", "HSE06": 3.99, "HISS": 4.88, "r²SCAN": 1.94}, {"member": "5.2 Å into the amorphous Al₂O₃ from interface 1, amorphous InGaZn₄O₇ under amorphous Al₂O₃ (started beside O250)", "note": "In HSE06's charge 0 and −1 the added atom has pushed one of the stack's own over 2 Å away. The place given is the added atom's, and the trap may lie several Å from it. A cell of twice the area moves HSE06's energy of charge −2 by -0.15 eV, so the values aren't converged to better than that.", "HSE06": 5.13, "HISS": 6.1, "r²SCAN": 3.14}], "agreement": {"margin": 0.05, "all methods": {"on_each_member's_sign": {"agree": 8, "disagree": 0}, "on_each_pair's_order": {"agree": 18, "disagree": 0, "too_close_to_tell": 10}}, "HISS against HSE06": {"on_each_member's_sign": {"agree": 8, "disagree": 0}, "on_each_pair's_order": {"agree": 19, "disagree": 0, "too_close_to_tell": 9}, "mean_difference": 0.831, "mean_absolute_difference_as_percent_of_the_mean_size": 20.1, "mean_absolute_difference_in_changes_between_members_as_percent_of_their_mean_size": 21.9}, "r²SCAN against HSE06": {"on_each_member's_sign": {"agree": 8, "disagree": 0}, "on_each_pair's_order": {"agree": 22, "disagree": 0, "too_close_to_tell": 6}, "mean_difference": -2.0, "mean_absolute_difference_as_percent_of_the_mean_size": 48.4, "mean_absolute_difference_in_changes_between_members_as_percent_of_their_mean_size": 12.6}}}]}